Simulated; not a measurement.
{"formula": "Ti9SnO20", "space_group": "C2/m", "property": "effective masses", "method": {"name": "r²SCAN without spin–orbit coupling or phonons, as the bare bands' conductivity masses, averaged over each edge's carriers at 300 K", "program": "The DFT code and BoltzTraP2 26.3.1", "known_error": "In our tests against HSE06 with spin–orbit coupling, r²SCAN's mean masses were 8% off for the electrons of 12 semiconductors and 13% off for the holes of nine, which were mostly too light."}, "notes": ["A carrier's mass is the harmonic mean over directions.", "The distance to the next band is the least at one k-point, among the states within 0.1 eV of the edge.", "The calculated cell is nearly 5 copies of a smaller one. That folds the bands, so the next band can be the same one, brought from another wavevector.", "The remaining notes are on the crystal's structure and ground state.", "The gap in r²SCAN is typically 20 to 30% too narrow, by our tests."], "values": {"electron_mass_mₑ": 2.1, "electron_masses_by_direction_mₑ": {"along b": 1.5, "at 29° from the normal to the ab plane": 2.2, "at 2° from [10−1]": 3.8}, "electron_density_of_states_mass_mₑ": 4.1, "effective_density_of_conduction_states_at_300_K_per_cm3": 2.1e+20, "distance_to_the_next_conduction_band_eV": 0.01, "hole_mass_mₑ": 1.9, "hole_masses_by_direction_mₑ": {"along b": 1.7, "at 25° from [10−1]": 1.8, "at 9° from [101]": 2.5}, "hole_density_of_states_mass_mₑ": 2.0, "effective_density_of_valence_states_at_300_K_per_cm3": 7e+19, "distance_to_the_next_valence_band_eV": 0.5}, "structure": {"cell": {"a": 13.591, "b": 6.521, "c": 7.188, "beta": 94.26}, "sites": [["Ti", "2a", 0, 0, 0], ["Ti", "4i", 0.2007, 0, 0.189], ["Ti", "4i", 0.2067, 0, 0.6928], ["Ti", "4i", 0.4005, 0, 0.4037], ["Ti", "4i", 0.3999, 0, 0.906], ["Sn", "2c", 0, 0, 0.5], ["O", "4g", 0, 0.3058, 0], ["O", "4i", 0.0625, 0, 0.2503], ["O", "4i", 0.139, 0, 0.9441], ["O", "4i", 0.2603, 0, 0.4545], ["O", "4i", 0.3383, 0, 0.1401], ["O", "4i", 0.4611, 0, 0.6543], ["O", "8j", 0.1054, 0.201, 0.6063], ["O", "8j", 0.1989, 0.3051, 0.1995]], "relaxed_in": "r²SCAN", "starting_structure": "a calculated one from the Materials Project"}, "ground_state": {"method": "r²SCAN", "program": "dft", "energy_above_hull_meV_per_atom": 23, "magnetic_order": "none"}, "run_times": {"this_property": ["r²SCAN single point with band energies, 5 runs (30 atoms, 36 k-points): from 16 s (bands at 50 k-points) to 36 s (bands at 320 k-points) on 16 vCPUs (AMD EPYC), summing to 2.4 min.", "BoltzTraP2, band interpolation and Boltzmann transport (30 atoms, 9 bands, 559 irreducible k-points): 6 s on 4 vCPUs (AMD EPYC).", "Together these used 39 vCPU-minutes."]}}